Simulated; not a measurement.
{"formula": "LiClO4", "space_group": "Pnma", "property": "relaxed structure and ground state", "method": {"name": "r²SCAN0", "program": "dft", "in_general": "The crystal is relaxed with density functional theory in a plane-wave PAW code, using r²SCAN0, a hybrid of r²SCAN with a quarter of exact exchange, with spin. DFT starts from a learned potential's guess (PET-MAD or PET-OMat) where that lies near the starting structure, and from the starting structure too where the guess goes far. A few collinear magnetic orders are tried wherever a moment survives, and the relaxation keeps the starting symmetry unless such an order lowers it. All this is at 0 K, for perfectly ordered crystals, without zero-point energy, spin–orbit coupling, a Hubbard U or long-range dispersion forces. Here r²SCAN relaxes each crystal first and searches its magnetic orders. r²SCAN0 then relaxes it again on a coarser k-mesh, and its energy is corrected to the usual mesh by the change that r²SCAN shows between the two. In HSE06, where we tested it, that leaves an error of about 2 meV per atom in an insulator, and up to 20 in a metal. Where both functionals give a crystal no moments and a gap of over 0.15 eV, and r²SCAN shows that the coarser mesh displaces its structure, that is corrected in the same way."}, "values": {"volume_Å3_per_atom": 11.57, "density_g_per_cm3": 2.54, "formation_energy_eV_per_atom": -0.623, "band_gap_eV": 9.93, "least_direct_gap_eV": 9.96, "magnetic_order": "none"}, "structure": {"cell": {"a": 8.595, "b": 6.734, "c": 4.8}, "sites": [["Li", "4a", 0, 0, 0], ["Cl", "4c", 0.1818, 0.25, 0.4632], ["O", "4c", 0.1294, 0.25, 0.7451], ["O", "4c", 0.3491, 0.25, 0.4545], ["O", "8d", 0.1277, 0.0761, 0.3267]], "relaxed_in": "r²SCAN0", "starting_structure": "a measured one from the Crystallography Open Database", "before_relaxation": {"space_group": "Pnma", "cell": {"a": 8.657, "b": 6.913, "c": 4.832}, "sites": [["Li", "4a", 0, 0, 0], ["Cl", "4c", 0.1826, 0.25, 0.4581], ["O", "4c", 0.129, 0.25, 0.7395], ["O", "4c", 0.3499, 0.25, 0.4533], ["O", "8d", 0.1291, 0.0793, 0.3211]]}}, "measured": ["Measured at an unlisted temperature: a = 8.657 Å, b = 6.913 Å and c = 4.832 Å (Wickleder, Zeitschrift für anorganische und allgemeine Chemie 629, 1466, 2003; COD 1536552). The relaxed volume is 3.9% smaller. In the measured cell, the relaxed fractional coordinates put every atom within 0.04 Å of its measured place."], "notes_on_the_results": {"notes": ["Relaxed LiClO₄: space group Pnma, 24 atoms in the primitive cell, 11.57 Å³ per atom, 2.54 g/cm³", "Neighbours: Li has 6 O (2 at 1.98, 2 at 2.14 and 2 at 2.36 Å) [LiO₆ octahedron, uneven bonds, angles 77 to 103°]. Cl has 4 O (2 at 1.42, 1 at 1.43 and 1 at 1.44 Å). O1 has 1 Cl at 1.43 Å and 2 Li at 2.36 Å. O2 has 1 Cl at 1.44 Å and 2 Li at 2.14 Å. O3 has 1 Cl at 1.42 Å and 1 Li at 1.98 Å. The shortest Li–Li distance is 3.37 Å.", "Formation energy: −0.623 eV per atom, from bcc Li (space group Im-3m), Cl₂ molecules and O₂ molecules.", "Magnetism: no moments.", "r²SCAN had relaxed the crystal to 11.79 Å³ per atom.", "Band gap (r²SCAN0): 9.93 eV, indirect, from the zone-boundary point k = (0, 0.5, 0) to Γ. The least direct gap is 9.96 eV, at Γ. On this structure r²SCAN's gap is 7.42 eV, and its least direct gap is 7.45 eV. Here k is in the reciprocal axes of the conventional cell."]}, "run_times": {"this_calculation": ["The learned potential PET-MAD, first guess at the structure, which DFT may not use (24 atoms): 15 s on 4 vCPUs (AMD EPYC).", "r²SCAN single point, 3 runs (24 atoms): from 8 s (18 k-points) to 18 s (36 k-points, spin-polarised) on 4 vCPUs, summing to 43 s.", "r²SCAN single point (24 atoms, 144 k-points): 7 s on 16 vCPUs (AMD EPYC).", "r²SCAN relaxation (24 atoms, 36 k-points, 6 steps): 9 s on 16 vCPUs (AMD EPYC).", "r²SCAN0 relaxation (24 atoms, 18 k-points, 7 steps): 95 s on 16 vCPUs (Intel Xeon).", "r²SCAN single point with band energies (24 atoms, 36 k-points, bands at 69 k-points): 9 s on 16 vCPUs (Intel Xeon).", "r²SCAN single point with band energies (24 atoms, 36 k-points, bands at 16 k-points): 15 s on 4 vCPUs (Intel Xeon).", "r²SCAN0 single point with band energies (24 atoms, 24 k-points, bands at 3 k-points): 51 s on 16 vCPUs (Intel Xeon).", "Together these used 50 vCPU-minutes."]}}